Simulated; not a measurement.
{"formula": "SrCr3Ti4O12", "space_group": "Im-3", "property": "electric field gradients and quadrupole couplings", "method": {"name": "r²SCAN+U (U = 1 eV on Cr and 1.4 eV on Ti)", "program": "dft", "known_error": "In our tests on 74 crystals, none a known magnet or with a U, 83 quadrupole couplings lay typically 10% from the measured ones, but small ones can be far off, and in four salts with nearly degenerate d orbitals Fe's Mössbauer splittings were mostly 1.6 to 3 times too large."}, "notes": ["The gradients are for atoms at rest. Vzz is the tensor's principal value of largest size. A coupling is the size of eQVzz/h, for the isotope's tabulated quadrupole moment Q (Stone, IAEA, INDC(NDS)-0833, 2021).", "The gradients are those of the magnetic state, whose order, uneven filling of the orbitals or slight distortion can give a site a gradient or an asymmetry that the structure's symmetry forbids. Where it makes a site's atoms differ, the largest is given. An NQR line leaves out the hyperfine field of that order, which would split it.", "The remaining notes are on the crystal's structure and ground state.", "In our tests on oxides, the gap in r²SCAN with a U missed measured ones by 0.5 eV on average, and was about as often too wide as too narrow.", "r²SCAN+U can choose the wrong magnetic order, or give one to a crystal that really has none."], "caution": "The crystal's structure or ground state is in some doubt; see the notes after the results.", "values": {"sites": {"Sr": {"Vzz_1e21_V_per_m2": 0.0}, "Cr": {"Vzz_1e21_V_per_m2": 1.34, "asymmetry": 0.35, "isotope": "53Cr", "quadrupole_coupling_size_MHz": 4.87, "highest_NQR_line_MHz": 2.48}, "Ti": {"Vzz_1e21_V_per_m2": -0.54, "asymmetry": 0.0, "Vzz_axis": "along ⟨111⟩", "isotope": "49Ti", "quadrupole_coupling_size_MHz": 3.2, "highest_NQR_line_MHz": 0.685}, "O": {"Vzz_1e21_V_per_m2": -2.25, "asymmetry": 0.48, "isotope": "17O", "quadrupole_coupling_size_MHz": 1.39, "highest_NQR_line_MHz": 0.401}}}, "structure": {"cell": {"a": 7.511}, "sites": [["Sr", "2a", 0, 0, 0], ["Cr", "6b", 0, 0.5, 0.5], ["Ti", "8c", 0.25, 0.25, 0.25], ["O", "24g", 0, 0.1855, 0.3004]], "relaxed_in": "r²SCAN+U (U = 1 eV on Cr and 1.4 eV on Ti)", "starting_structure": "a calculated one from the Open Quantum Materials Database"}, "ground_state": {"method": "r²SCAN+U", "program": "dft", "energy_above_hull_meV_per_atom": 38, "magnetic_order": "antiferromagnetic"}, "notes_on_the_results": {"notes": ["Among the atoms of Ti, Vzz lies along 4 different directions.", "The remaining notes are on the crystal's structure and ground state.", "The lowest calculated mixture of competing phases rests on the fitted energy of Cr, with which that metal's compounds are usually off by 0.1 eV for each of its atoms, and seldom by over 0.3. Alloys and other metal-rich compounds of Cr are left out in r²SCAN+U, and one of them might lower the mixture.", "The electrons with a U may settle in several states, and this is the lowest that a search found in this cell."]}, "run_times": {"this_property": ["r²SCAN+U single point with electric field gradients (40 atoms, 108 k-points, spin-polarised): 20 s on 16 vCPUs (AMD EPYC)."]}}